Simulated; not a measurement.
{"formula": "Sr4HfO6", "space_group": "R-3c", "property": "electric field gradients and quadrupole couplings", "method": {"name": "r²SCAN", "program": "dft", "known_error": "In our tests on 74 crystals, 83 quadrupole couplings of various elements lay typically 10% from the measured ones, and within 25% four times in five, though small ones can be far off."}, "notes": ["The gradients are for atoms at rest. Vzz is the tensor's principal value of largest size. A coupling is the size of eQVzz/h, for the isotope's tabulated quadrupole moment Q (Stone, IAEA, INDC(NDS)-0833, 2021). A site's number counts its element's sites in the structure's order.", "Spin–orbit coupling is left out, which can move the gradients at and beside Hf. In our tests it moved some heavy elements' by next to nothing, and Bi's in Bi₂Se₃ by over half.", "The remaining notes are on the crystal's structure and ground state.", "The gap in r²SCAN is typically 20 to 30% too narrow, by our tests."], "caution": "Some of these results are doubtful; see the notes after them.", "values": {"sites": {"Sr1": {"Vzz_1e21_V_per_m2": -15.5, "asymmetry": 0.0, "isotope": "87Sr", "quadrupole_coupling_size_MHz": 114, "highest_NQR_line_MHz": 19.0}, "Sr2": {"Vzz_1e21_V_per_m2": -4.94, "asymmetry": 0.14, "isotope": "87Sr", "quadrupole_coupling_size_MHz": 36.4, "highest_NQR_line_MHz": 6.06}, "Hf": {"Vzz_1e21_V_per_m2": -0.61, "asymmetry": 0.0, "isotope": "177Hf", "quadrupole_coupling_size_MHz": 49.4, "highest_NQR_line_MHz": 10.6}, "O": {"Vzz_1e21_V_per_m2": 1.12, "asymmetry": 0.95, "Vzz_axis": "at 86° to its shortest bond (to Hf)", "isotope": "17O", "quadrupole_coupling_size_MHz": 0.691, "highest_NQR_line_MHz": 0.184}}}, "structure": {"cell": {"a": 9.924, "c": 12.12}, "sites": [["Sr", "6a", 0, 0, 0.25], ["Sr", "18e", 0.3572, 0, 0.25], ["Hf", "6b", 0, 0, 0], ["O", "36f", 0.0271, 0.1838, 0.3984]], "relaxed_in": "r²SCAN", "starting_structure": "a calculated one from the Alexandria database"}, "ground_state": {"method": "r²SCAN", "program": "dft", "energy_above_hull_meV_per_atom": 66, "magnetic_order": "none"}, "notes_on_the_results": {"notes": ["By Löwdin's projections, O's p orbital along the axis of Vzz holds 1.66 electrons, and the two across it 1.67 each on average. These counts move charge from anions to cations, so they compare only between sites with like neighbours, and to about 0.03 electron. In our tests an imbalance of under 0.2 electron followed the gradient poorly.", "Where the asymmetry is near 1, Vzz's sign and axis say little."]}, "run_times": {"this_property": ["r²SCAN single point with electric field gradients (22 atoms, 108 k-points): 16 s on 4 vCPUs (AMD EPYC).", "r²SCAN single point (22 atoms, 108 k-points): 18 s on 4 vCPUs (AMD EPYC).", "Together these used 2.3 vCPU-minutes."]}}